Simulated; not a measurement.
{"formula": "PbBr2", "space_group": "Pnma", "property": "relaxed structure and ground state", "method": {"name": "LAK", "program": "VASP 6.6.1", "in_general": "The crystal is relaxed with density functional theory in VASP, a plane-wave PAW code, using LAK, a meta-GGA functional, with spin. DFT starts from a learned potential's guess (PET-MAD or PET-OMat) where that lies near the starting structure, and from the starting structure too where the guess goes far. A few collinear magnetic orders are tried wherever a moment survives, and the relaxation keeps the starting symmetry unless such an order lowers it. All this is at 0 K, for perfectly ordered crystals, without zero-point energy, spin–orbit coupling, a Hubbard U or long-range dispersion forces. VASP gives the energies, forces and stresses, and our own optimiser moves the atoms and the cell, with the stress corrected for the finite cutoff.", "caveats": ["Spin–orbit coupling, which is left out, may narrow this gap. In our tests on 186 insulators with lead, pooled over methods from PBE and r²SCAN to hybrids and G₀W₀, it took 0.3 eV off the gap in the median, and up to 1.4."]}, "structure": {"cell": {"a": 8.3, "b": 4.833, "c": 9.915}, "sites": [["Pb", "4c", 0.2332, 0.25, 0.0794], ["Br", "4c", 0.014, 0.25, 0.8415], ["Br", "4c", 0.1415, 0.25, 0.4175]], "relaxed_in": "LAK", "starting_structure": "a measured one from the Crystallography Open Database", "before_relaxation": {"space_group": "Pnma", "cell": {"a": 8.068, "b": 4.767, "c": 9.466}, "sites": [["Pb", "4c", 0.235, 0.25, 0.087], ["Br", "4c", 0.02, 0.25, 0.83], ["Br", "4c", 0.14, 0.25, 0.43]]}}, "values": {"volume_Å3_per_atom": 33.15, "density_g_per_cm3": 6.13, "formation_energy_eV_per_atom": -1.127, "band_gap_eV": 3.65, "least_direct_gap_eV": 3.77, "magnetic_order": "none"}, "measured": ["Measured at an unlisted temperature: a = 8.068 Å, b = 4.767 Å and c = 9.466 Å (Wyckoff, Crystal Structures, volume 1, 1963; COD 9009196). The relaxed volume is 9.2% larger. In the measured cell, the relaxed fractional coordinates put every atom within 0.12 Å of its measured place."], "notes_on_the_results": {"notes": ["Relaxed PbBr₂: space group Pnma, 12 atoms in the primitive cell, 33.15 Å³ per atom, 6.13 g/cm³", "Neighbours: Pb has 7 Br at 2.98 to 3.44 Å [2 more Br at 4.12 Å]. Br1 has 3 Pb (1 at 2.98 and 2 at 3.27 Å). Br2 has 4 Pb (2 at 3.08, 1 at 3.39 and 1 at 3.44 Å).", "Formation energy: −1.127 eV per atom, from fcc Pb (space group Fm-3m) and solid Br₂ (space group Cmce).", "Magnetism: no moments survive from a start with parallel spins.", "Band gap (LAK): 3.65 eV, indirect, from a point near k = (0.44, 0.41, 0.01) to a point near k = (0.43, 0, 0.47). The least direct gap is 3.77 eV, at a point near k = (0.38, 0, 0.39). Spin–orbit coupling, which is left out, may narrow this gap. In our tests on 186 insulators with lead, pooled over methods from PBE and r²SCAN to hybrids and G₀W₀, it took 0.3 eV off the gap in the median, and up to 1.4. Here k is in the reciprocal axes of the conventional cell."]}, "run_times": {"this_calculation": ["VASP, LAK single point (12 atoms, 16 k-points, spin-polarised, light settings): 3.5 min on 4 vCPUs (Intel Xeon).", "The learned potential PET-OMat, finite-difference Hessian to precondition DFT's relaxation, 2 runs (12 atoms): 8 to 10 s each on 4 vCPUs (AMD EPYC).", "VASP, LAK relaxation, 2 runs (12 atoms): 3.5 min (54 k-points, 3 steps) and 6.0 min (16 k-points, 6 steps) on 16 vCPUs.", "VASP, LAK single point with band energies (12 atoms, 24 k-points, bands at 171 k-points): 9.4 min on 16 vCPUs (Intel Xeon).", "Together these used 5.3 vCPU-hours."]}}